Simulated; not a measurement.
{"formula": "ScCrO3", "space_group": "Pnma", "property": "relaxed structure and formation energy", "method": {"name": "r²SCAN+U (U = 1 eV on Cr)", "program": "dft", "known_error": "On oxides and halides with a U in our tests, it missed measured formation enthalpies by 0.03 eV per atom and volumes by 1% on average. Its competing phases and elements may have used any of our builds. Put on one zero, their energies agreed within 0.13 meV per atom in nine of ten, but about one magnetic run in fifty ended in another state."}, "notes": ["A learned potential took the relaxation's first steps, and DFT finished it. No distortion of lower symmetry was looked for, except any that an order of spins or orbitals brings, so the crystal may be unstable against one.", "The hull is built from a list of measured and predicted phases of these elements, in the same method. Most of those were relaxed by a learned potential and then loosely by DFT, which in a few left the potential's cell as it was.", "The energies of the metals with a U, and of O₂, F₂ and Cl₂, each have a shift that is fitted to measured formation enthalpies.", "A label such as O1 counts that element's sites, in the structure's order.", "The formation energy is relative to hcp Sc (ferromagnetic in r²SCAN, unlike the real metal; the moments lower that metal by about 40 meV per Sc atom), Cr's fitted energy and O₂'s fitted energy.", "Our list of phases has no other structure of this formula, so none was compared.", "In our tests on oxides, the gap in r²SCAN with a U missed measured ones by 0.5 eV on average, and was about as often too wide as too narrow.", "r²SCAN+U can choose the wrong magnetic order, or give one to a crystal that really has none."], "structure": {"cell": {"a": 5.359, "b": 7.403, "c": 5.026}, "sites": [["Sc", "4c", 0.0718, 0.25, 0.4748], ["Cr", "4a", 0, 0, 0], ["O", "4c", 0.4395, 0.25, 0.6388], ["O", "8d", 0.1911, 0.5701, 0.6847]], "relaxed_in": "r²SCAN+U (U = 1 eV on Cr)", "before_relaxation": {"source": "a calculated one from the Materials Project", "space_group": "Pnma", "cell": {"a": 5.408, "b": 7.554, "c": 5.089}, "sites": [["Sc", "4c", 0.0691, 0.25, 0.4739], ["Cr", "4a", 0, 0, 0], ["O", "4c", 0.4362, 0.25, 0.6417], ["O", "8d", 0.1912, 0.5733, 0.6855]]}}, "values": {"formation_energy_eV_per_atom": -3.142, "energy_above_hull_meV_per_atom": 23, "band_gap_eV": 2.9, "gap_is_direct": true, "least_direct_gap_eV": 2.9, "density_g_per_cm3": 4.83, "volume_Å3_per_atom": 9.97, "magnetic_order": "antiferromagnetic", "kind_of_order_is_decided_in_this_method": true, "net_moment_μB_per_formula_unit": 0.0, "dimensions_of_bonding": 3, "is_polar": false, "nearest_neighbours_Å": {"Cr–O": 1.96, "Sc–O": 2.07}, "neighbours": {"Sc": "8 O (6 at 2.07 to 2.35 and 2 at 2.67 Å) [1 more O at 3.16 Å]", "Cr": "6 O (2 at 1.96, 2 at 1.97 and 2 at 2.00 Å) [CrO₆ octahedron, angles 87 to 93°]", "O1": "2 Cr at 2.00 Å and 2 Sc at 2.07 and 2.14 Å", "O2": "2 Cr at 1.96 and 1.97 Å and 3 Sc (1 at 2.10, 1 at 2.35 and 1 at 2.67 Å)"}, "shortest_distances_of_other_pairs_Å": {"Sc–Cr": 2.95, "Sc–Sc": 3.51, "Cr–Cr": 3.67}, "lowest_mixture_of_other_formulas": [{"formula": "Sc3CrO6", "space_group": "R-3", "share_of_atoms": 0.667, "formation_energy_eV_per_atom": -3.561, "structure_is_from": "Alexandria"}, {"formula": "Cr2O3", "space_group": "R-3c", "share_of_atoms": 0.333, "formation_energy_eV_per_atom": -2.375, "structure_is_from": "the Materials Project"}], "energy_above_that_mixture_meV_per_atom": 23}, "measured": ["The measured magnetic order is antiferromagnetic, in a C-type pattern, at 1.5 K, on a powder (Ding et al., arXiv:1702.04523, 2017).", "The measured ordered moment of its Cr atoms is 2.7 μB, at 1.5 K, by neutron diffraction, on a powder (Ding et al., arXiv:1702.04523, 2017).", "The measured Néel temperature is 73 K, by magnetic susceptibility and heat capacity (quoted by Ding et al., arXiv:1702.04523, 2017).", "A real order can be non-collinear, or repeat over a longer distance than any of the few arrangements that are calculated.", "An ordered moment that is measured by neutrons includes the orbital part, and in an antiferromagnet is lowered by zero-point fluctuations of the spins, while a calculated one is the spin within a sphere."], "notes_on_the_results": {"notes": ["Through its 8 O, Sc shares faces with 2 Cr, edges with 4 Sc and 4 Cr, and corners with 6 Sc and 2 Cr. Through its 6 O, Cr shares faces with 2 Sc, edges with 4 Sc, and corners with 2 Sc and 6 Cr (Cr–O–Cr 135 to 139°).", "The relaxed crystal is itself among the listed phases, one from the Materials Project, and the Materials Project or the COD lists a sample in its space group.", "Occupations of the d shells' natural orbitals, out of 1 for each spin, with U = 1 eV on Cr: Cr, majority 0.98 × 3, 0.31, 0.30 and minority 0.25, 0.24, 0.12, 0.10, 0.09.", "The band gap is direct, at the zone-boundary point k = (0.5, 0, 0.5). The valence bands are as high at the zone-boundary point k = (0, 0, 0.5), to within 0.01 eV. Here k is in the reciprocal axes of the conventional cell."]}, "run_times": {"relaxation_and_ground_state": ["r²SCAN+U single point, 11 runs (20 atoms): from 6 s (54 k-points, light settings) to 16 s (64 k-points, spin-polarised, light settings) on 4 vCPUs (AMD EPYC), summing to 2.3 min.", "r²SCAN+U single point, 15 runs (spin-polarised): from 7 s (20 atoms, 54 k-points, light settings) to 67 s (40 atoms, 3×3×3 k-mesh, light settings) on 16 vCPUs, summing to 6.5 min.", "r²SCAN+U relaxation, 2 runs (20 atoms, 54 k-points, spin-polarised, 5 steps): 11 to 13 s each on 16 vCPUs.", "r²SCAN+U single point with band energies, 2 runs (20 atoms, 200 k-points, spin-polarised): 17 s (bands at 30 k-points) and 20 s (bands at 111 k-points) on 16 vCPUs (AMD EPYC).", "Together these used 2.1 vCPU-hours."]}}